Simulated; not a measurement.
{"formula": "PbTiO4", "space_group": "I4_1md", "property": "refractive index and optical absorption", "method": {"name": "r²SCAN by independent particles, moved to HSE06's gap, without excitons, local fields, phonons or spin–orbit coupling", "program": "dft", "known_error": "In our tests on 54 crystals with direct gaps over 1.2 eV, it missed the refractive index measured below the gap by 3% on average, while Abbe numbers were about a quarter too high, and absorption near the edge was often only half the measured."}, "notes": ["If p, d or f levels of Pb form a band edge, spin–orbit coupling mixes them, which can brighten a weak or forbidden transition, though not one that parity forbids, and can shrink the spread between polarisations.", "The onsets share the error of HSE06's gap. In our tests on 25 oxides of early transition metals to which it gave 2 to 4 eV, HSE06 missed the measured gap, mostly an edge of absorption, by 0.4 eV on average, and was usually too wide.", "The remaining notes are on the crystal's structure and ground state.", "The gap in r²SCAN is typically 20 to 30% too narrow, by our tests."], "structure": {"cell": {"a": 6.745, "c": 6.41}, "sites": [["Pb", "4a", 0, 0, 0], ["Ti", "4a", 0, 0, 0.4947], ["O", "8b", 0, 0.3021, 0.5214], ["O", "8b", 0, 0.3105, 0.9758]], "relaxed_in": "r²SCAN", "starting_structure": "a calculated one from the Alexandria database"}, "values": {"refractive_index_at_long_wavelengths": 2.4, "electronic_permittivity": 5.77, "refractive_index_at_589_nm": 2.54, "refractive_index_at_589_nm_by_polarisation": {"across c": 2.47, "along c": 2.69}, "birefringence_at_long_wavelengths": 0.203, "birefringence_at_589_nm": 0.218, "abbe_number": null, "onset_of_direct_absorption_at_1_per_μm_eV": 3.05, "onset_above_band_gap_eV": 0.52, "onset_of_direct_absorption_at_10_per_μm_eV": 3.68, "direct_absorption_at_589_nm_per_μm": 0, "efficiency_of_an_ideal_solar_cell_0.5_μm_thick_by_direct_absorption_percent": 3.7}, "ground_state": {"method": "r²SCAN", "program": "dft", "energy_above_hull_meV_per_atom": 75, "magnetic_order": "none"}, "notes_on_the_results": {"notes": ["Every transition is moved up by 1.01 eV, which makes the least direct gap 2.52 eV, as in HSE06. That is also its band gap.", "The transition across r²SCAN's least direct gap, at Γ, is forbidden or nearly so: its Kane energy 2|p|²/m is under 0.01 eV. The first transition at that point whose mean Kane energy is 1 eV or more lies 0.47 eV higher.", "Direct absorption that is under 1 per μm, but can still matter in a thick piece, begins at the least direct gap of 2.52 eV.", "Some polarisation reaches 1 per μm at 3.02 eV, and at 3.37 eV all of them do, a spread of 0.35 eV. By axis, it is first reached at 3.02 eV across c and 3.37 eV along c.", "Up to 10 eV, the mean ε₂, smoothed, has a peak of 9.4 at 5.1 eV.", "The mean index rises by 0.1257 from 656 to 486 nm, for an Abbe number of 12.3, which doesn't count, since the crystal absorbs at or near those wavelengths.", "Sunlight (AM1.5G) offers 5.9 mA/cm² above the band gap of 2.52 eV, of which a film 500 nm thick on a mirror, with no reflection at its front, absorbs 1.8. With only the radiative loss of a perfect absorber with that gap, a film's efficiency would be 3.7%."]}, "run_times": {"this_property": ["HSE06 single point with band energies (12 atoms, 4×4×4 k-mesh, bands at 1 k-point): 23 s on 16 vCPUs (AMD EPYC).", "r²SCAN single point with independent-particle optics, 2 runs (12 atoms, 5×5×5 k-mesh): 13 s (1 k-point for the optics, 28 empty bands) and 75 s (44 empty bands) on 4 vCPUs (AMD EPYC).", "Together these used 12 vCPU-minutes."]}}